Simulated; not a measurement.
{"material": "amorphous Mg₀.₈Al₀.₂O₁.₁ on 4H-SiC", "family": "amorphous insulators on GaN and silicon carbide", "design": {"channel": "4H-SiC", "host": "Mg", "guest": "Al", "share": 0.2, "nitrogen": 0}, "what": "one cell of amorphous Mg₀.₈Al₀.₂O₁.₁", "formula": "Al12Mg48O66", "method": "Quenched from the melt with the learned potential PET-MAD, which also gave the vibrations, and relaxed with its cell in r²SCAN (our DFT code). The gap with vibrations is from one snapshot, so its difference from the gap at rest is noisy. A gap is at Γ. It passes over one filled level for every 20 anions, and up to as many empty ones that are spread over fewer than ten atoms. The optical permittivity is from r²SCAN in VASP.", "check_against_measurements": {"summary": "Barriers for holes were compared with 18 photoemission values from three groups, mostly of simple oxides on GaN. A change of insulator within one group's values was 0.63 eV off, against 1.03 eV for predicting no change, but among the metal oxides alone it was hardly better than predicting no change. Barriers for electrons failed the same check (1.6 eV off, no better than no change), and oxynitrides, the interface's own dipole and the other properties are unchecked.", "properties": {"barrier for holes": {"bar": "missed, with an error in a change of 0.63 eV, where 0.5 was allowed and predicting no change gives 1.03", "least_change_taken_as_resolved": "0.65 eV"}}, "failed": {"barrier for electrons": "an error in a change of 1.63 eV, against a bar of 0.50 and 1.60 for predicting no change"}}, "known_limit": "Against 12 measured cases on GaN and SiC, ten of this method's conduction edges were within about 0.8 eV, as often high as low. MgO's was about 3 eV too low, and that of an oxide of Al and Ti 1.5 eV too high. So a change in the barrier for electrons between insulators was no better than predicting none.", "caveats": ["By our own rule, a cell is partly crystallised if its cations' strongest Bragg peak is over half a perfect crystal's. Glassy ones have 0.15 to 0.4 of it, and some lie between.", "The hybrid's gaps of these glasses can miss those of real films by about 2 eV either way. Silica's is 9.9 eV against a measured 8.9 (Afanas'ev and Stesmans, 2000), and MgO's barriers on GaN are 2.3 eV for holes and 0.1 for electrons, against a measured 1.2 and 2.8 (Supardan and colleagues, 2019)."], "quench_ps": 14.4, "partly_crystallised": false, "density_g_cm3": 2.886, "optical_permittivity_zz": 2.816, "gap_ev": {"r2scan": 3.4, "hse06": 4.391, "dielectric_dependent_pbe0": 6.112, "dielectric_dependent_pbe0_with_vibrations": 6.123}, "cations": {"Al": {"anions_around": 4.167, "median_bond_angstrom": 1.769}, "Mg": {"anions_around": 4.604, "median_bond_angstrom": 2.023}}, "largest_force_left_ev_angstrom": 0.016, "structure_from_learned_potential": {"lattice_angstrom": [[11.379, 0.0, 0.0], [0.0, 11.379, 0.0], [0.0, 0.0, 11.379]], "sites_fractional": [["Al", 0.1134, 0.7087, 0.0203], ["Mg", 0.3534, 0.2133, 0.0294], ["O", 0.4033, 0.6987, 0.9114], ["O", 0.0932, 0.1566, 0.7595], ["Mg", 0.0292, 0.3052, 0.824], ["Al", 0.9344, 0.5831, 0.7064], ["O", 0.7396, 0.7978, 0.9531], ["Mg", 0.01, 0.6966, 0.4489], ["Mg", 0.0109, 0.2153, 0.4093], ["O", 0.4586, 0.8059, 0.3672], ["O", 0.6814, 0.1922, 0.9943], ["O", 0.1251, 0.8445, 0.6524], ["Mg", 0.6948, 0.8381, 0.1389], ["O", 0.0302, 0.9421, 0.8629], ["Al", 0.8272, 0.163, 0.9521], ["O", 0.9186, 0.7353, 0.7529], ["Al", 0.2948, 0.7722, 0.8349], ["O", 0.1484, 0.7183, 0.8627], ["Mg", 0.2166, 0.3205, 0.2827], ["Mg", 0.1717, 0.0404, 0.8646], ["O", 0.2732, 0.3376, 0.1258], ["O", 0.5645, 0.6961, 0.5662], ["Mg", 0.7924, 0.3008, 0.4075], ["O", 0.645, 0.2475, 0.3081], ["O", 0.5284, 0.75, 0.1141], ["O", 0.8688, 0.1476, 0.3381], ["O", 0.4622, 0.2788, 0.6025], ["Mg", 0.2105, 0.6763, 0.5789], ["Mg", 0.6444, 0.3056, 0.1299], ["Mg", 0.6623, 0.9621, 0.8341], ["Mg", 0.8176, 0.6089, 0.303], ["Mg", 0.5534, 0.7849, 0.9428], ["O", 0.7797, 0.5686, 0.6821], ["O", 0.7725, 0.7257, 0.4325], ["O", 0.418, 0.484, 0.7654], ["Al", 0.496, 0.7999, 0.6545], ["Mg", 0.707, 0.5825, 0.524], ["Mg", 0.588, 0.4161, 0.3552], ["O", 0.3165, 0.9521, 0.2606], ["Mg", 0.0537, 0.9643, 0.5433], ["Mg", 0.4774, 0.1991, 0.3006], ["O", 0.3238, 0.5724, 0.2328], ["Mg", 0.3673, 0.3214, 0.737], ["Mg", 0.3555, 0.6593, 0.3792], ["Mg", 0.3693, 0.672, 0.0911], ["O", 0.1206, 0.1262, 0.5073], ["O", 0.2213, 0.0982, 0.0186], ["Mg", 0.4658, 0.8777, 0.209], ["O", 0.4064, 0.095, 0.4166], ["Mg", 0.6493, 0.5561, 0.0926], ["O", 0.3337, 0.5634, 0.5195], ["Mg", 0.7331, 0.4664, 0.8726], ["O", 0.7174, 0.2463, 0.5598], ["Mg", 0.952, 0.0578, 0.2176], ["O", 0.9812, 0.6479, 0.2887], ["O", 0.6039, 0.9769, 0.2071], ["Mg", 0.9392, 0.4607, 0.0287], ["O", 0.7508, 0.4742, 0.3763], ["Mg", 0.2266, 0.082, 0.3672], ["O", 0.078, 0.9359, 0.2085], ["Al", 0.4559, 0.5498, 0.8954], ["O", 0.1866, 0.7014, 0.3995], ["O", 0.5783, 0.4621, 0.528], ["O", 0.936, 0.3258, 0.5136], ["Mg", 0.7264, 0.0768, 0.5923], ["Al", 0.3873, 0.937, 0.4213], ["O", 0.7709, 0.6696, 0.1471], ["Mg", 0.0981, 0.2051, 0.0825], ["Al", 0.8421, 0.6964, 0.0097], ["O", 0.8388, 0.9289, 0.1713], ["O", 0.689, 0.9694, 0.459], ["Mg", 0.3137, 0.3987, 0.4863], ["O", 0.0436, 0.6025, 0.5882], ["O", 0.6631, 0.356, 0.7576], ["O", 0.5916, 0.0824, 0.7233], ["O", 0.0672, 0.3474, 0.9834], ["O", 0.3096, 0.0977, 0.6784], ["O", 0.8882, 0.0013, 0.6126], ["O", 0.2361, 0.7831, 0.0756], ["O", 0.9421, 0.1277, 0.0534], ["O", 0.2387, 0.9343, 0.4711], ["O", 0.9772, 0.4347, 0.7291], ["Mg", 0.5764, 0.0733, 0.0687], ["Mg", 0.2812, 0.9245, 0.644], ["O", 0.8682, 0.5768, 0.9176], ["Mg", 0.4246, 0.0468, 0.8274], ["Mg", 0.8375, 0.8865, 0.4823], ["Mg", 0.9354, 0.0629, 0.7665], ["O", 0.1186, 0.1835, 0.2654], ["O", 0.3896, 0.3513, 0.3294], ["O", 0.3752, 0.5016, 0.0197], ["Mg", 0.7123, 0.0687, 0.314], ["Mg", 0.0678, 0.4273, 0.5565], ["O", 0.4222, 0.2197, 0.8708], ["O", 0.7651, 0.4159, 0.0511], ["O", 0.2974, 0.9254, 0.8295], ["O", 0.2188, 0.3324, 0.6279], ["O", 0.6059, 0.5768, 0.922], ["Mg", 0.4667, 0.5597, 0.6179], ["O", 0.5993, 0.8132, 0.7676], ["Mg", 0.7441, 0.711, 0.7848], ["Mg", 0.1405, 0.5733, 0.2798], ["Al", 0.0461, 0.813, 0.7803], ["Mg", 0.4612, 0.1083, 0.5867], ["O", 0.0982, 0.567, 0.0809], ["O", 0.8102, 0.0226, 0.8849], ["Mg", 0.9548, 0.812, 0.224], ["O", 0.5296, 0.9671, 0.9456], ["Mg", 0.8428, 0.3268, 0.6657], ["O", 0.1513, 0.4257, 0.3934], ["Mg", 0.6161, 0.8093, 0.441], ["Al", 0.185, 0.1812, 0.6365], ["Mg", 0.9125, 0.9406, 0.0007], ["Al", 0.6031, 0.3366, 0.6137], ["O", 0.8734, 0.2315, 0.8194], ["O", 0.485, 0.2014, 0.131], ["O", 0.5497, 0.4526, 0.1859], ["O", 0.3477, 0.7475, 0.6863], ["O", 0.4523, 0.9254, 0.5734], ["Al", 0.3936, 0.4383, 0.1803], ["O", 0.9737, 0.7731, 0.0407], ["Mg", 0.2198, 0.9525, 0.1167], ["O", 0.9924, 0.8645, 0.4172], ["Mg", 0.5966, 0.2217, 0.8407], ["Mg", 0.1612, 0.8567, 0.3376], ["Mg", 0.2026, 0.4493, 0.0195]]}, "structure_after_r2scan": {"lattice_angstrom": [[11.333, 0.03, 0.01], [0.03, 11.481, 0.013], [0.01, 0.013, 11.259]], "sites_fractional": [["Al", 0.1124, 0.7081, 0.0213], ["Mg", 0.3526, 0.213, 0.0298], ["O", 0.4024, 0.6986, 0.9117], ["O", 0.0919, 0.1542, 0.7592], ["Mg", 0.0291, 0.303, 0.8211], ["Al", 0.9325, 0.5837, 0.7131], ["O", 0.7391, 0.7988, 0.9535], ["Mg", 0.0109, 0.6981, 0.4527], ["Mg", 0.012, 0.2174, 0.4099], ["O", 0.4573, 0.8061, 0.3659], ["O", 0.6821, 0.1924, 0.9955], ["O", 0.1239, 0.8469, 0.652], ["Mg", 0.6949, 0.8383, 0.138], ["O", 0.0308, 0.9417, 0.8644], ["Al", 0.8274, 0.1622, 0.9521], ["O", 0.9158, 0.7386, 0.7488], ["Al", 0.2937, 0.7726, 0.8351], ["O", 0.1468, 0.7196, 0.8623], ["Mg", 0.218, 0.3206, 0.2834], ["Mg", 0.1724, 0.0392, 0.8628], ["O", 0.2734, 0.3388, 0.125], ["O", 0.5635, 0.6954, 0.5643], ["Mg", 0.7916, 0.2989, 0.4065], ["O", 0.6472, 0.2487, 0.3061], ["O", 0.5289, 0.7487, 0.1148], ["O", 0.8706, 0.1476, 0.3395], ["O", 0.4581, 0.2796, 0.6009], ["Mg", 0.2112, 0.6721, 0.5818], ["Mg", 0.6466, 0.3075, 0.1282], ["Mg", 0.663, 0.9606, 0.8348], ["Mg", 0.8205, 0.6084, 0.303], ["Mg", 0.552, 0.7851, 0.9426], ["O", 0.777, 0.5688, 0.6859], ["O", 0.7732, 0.7251, 0.4337], ["O", 0.4164, 0.4839, 0.7655], ["Al", 0.495, 0.7993, 0.6531], ["Mg", 0.7073, 0.5813, 0.5241], ["Mg", 0.5887, 0.4156, 0.3538], ["O", 0.3181, 0.9542, 0.2571], ["Mg", 0.0544, 0.9657, 0.541], ["Mg", 0.4801, 0.1996, 0.3016], ["O", 0.3247, 0.571, 0.235], ["Mg", 0.3657, 0.3232, 0.7397], ["Mg", 0.3574, 0.6584, 0.3814], ["Mg", 0.3696, 0.6707, 0.0929], ["O", 0.1218, 0.1269, 0.5061], ["O", 0.2216, 0.0982, 0.0175], ["Mg", 0.4652, 0.8779, 0.2054], ["O", 0.407, 0.0949, 0.4157], ["Mg", 0.651, 0.5565, 0.0913], ["O", 0.3335, 0.5603, 0.5212], ["Mg", 0.7333, 0.4706, 0.8658], ["O", 0.7138, 0.2448, 0.5587], ["Mg", 0.9552, 0.0595, 0.219], ["O", 0.9838, 0.6499, 0.2903], ["O", 0.6032, 0.9757, 0.2073], ["Mg", 0.9406, 0.4626, 0.0231], ["O", 0.752, 0.4743, 0.3748], ["Mg", 0.2264, 0.081, 0.3636], ["O", 0.0788, 0.9373, 0.2093], ["Al", 0.4553, 0.5516, 0.8948], ["O", 0.1881, 0.7017, 0.4029], ["O", 0.5784, 0.4615, 0.5278], ["O", 0.9344, 0.3257, 0.5144], ["Mg", 0.7259, 0.077, 0.5911], ["Al", 0.3881, 0.9382, 0.4192], ["O", 0.7715, 0.6696, 0.1469], ["Mg", 0.0984, 0.2061, 0.0808], ["Al", 0.8436, 0.6982, 0.0094], ["O", 0.8372, 0.9317, 0.1757], ["O", 0.69, 0.9673, 0.4588], ["Mg", 0.3159, 0.3966, 0.4896], ["O", 0.0434, 0.6016, 0.5929], ["O", 0.6612, 0.3554, 0.757], ["O", 0.5911, 0.0822, 0.7234], ["O", 0.069, 0.3474, 0.9804], ["O", 0.3087, 0.095, 0.6791], ["O", 0.8873, 0.0004, 0.6134], ["O", 0.2346, 0.7807, 0.0797], ["O", 0.9432, 0.1282, 0.0537], ["O", 0.2385, 0.9355, 0.4688], ["O", 0.9724, 0.4345, 0.7318], ["Mg", 0.5767, 0.0744, 0.07], ["Mg", 0.2811, 0.9233, 0.6425], ["O", 0.8711, 0.5817, 0.913], ["Mg", 0.425, 0.0466, 0.8276], ["Mg", 0.8373, 0.8832, 0.4881], ["Mg", 0.9355, 0.0619, 0.767], ["O", 0.1188, 0.1853, 0.2639], ["O", 0.391, 0.3513, 0.3299], ["O", 0.3758, 0.5021, 0.0198], ["Mg", 0.7176, 0.063, 0.3106], ["Mg", 0.0653, 0.4274, 0.5587], ["O", 0.4221, 0.2192, 0.8704], ["O", 0.7666, 0.4188, 0.0464], ["O", 0.2991, 0.9239, 0.8312], ["O", 0.2158, 0.3306, 0.6323], ["O", 0.6061, 0.5796, 0.919], ["Mg", 0.4677, 0.5597, 0.6187], ["O", 0.5987, 0.8142, 0.7663], ["Mg", 0.7424, 0.7121, 0.7851], ["Mg", 0.1419, 0.5724, 0.284], ["Al", 0.0436, 0.8143, 0.7797], ["Mg", 0.4599, 0.1087, 0.5865], ["O", 0.0969, 0.566, 0.0777], ["O", 0.8097, 0.0226, 0.8874], ["Mg", 0.9541, 0.815, 0.2295], ["O", 0.5295, 0.967, 0.9479], ["Mg", 0.8396, 0.3253, 0.6659], ["O", 0.1504, 0.4242, 0.3949], ["Mg", 0.6162, 0.8097, 0.4392], ["Al", 0.1853, 0.18, 0.6368], ["Mg", 0.9139, 0.9418, 0.0033], ["Al", 0.6, 0.3358, 0.6128], ["O", 0.8728, 0.2293, 0.8177], ["O", 0.4849, 0.2023, 0.1309], ["O", 0.5505, 0.453, 0.184], ["O", 0.3467, 0.7476, 0.6851], ["O", 0.4525, 0.925, 0.573], ["Al", 0.3941, 0.4384, 0.1799], ["O", 0.9734, 0.775, 0.043], ["Mg", 0.2192, 0.9515, 0.1137], ["O", 0.9914, 0.8638, 0.4171], ["Mg", 0.5972, 0.221, 0.8408], ["Mg", 0.1643, 0.8547, 0.3366], ["Mg", 0.2032, 0.4497, 0.0172]]}, "run_times": ["r²SCAN and HSE06 on the channel's crystal in our DFT code (8 atoms): 8 s on 16 vCPUs (Intel Xeon).", "melt, quench and vibrations of the glass with PET-MAD, 6 runs (126 atoms): 2,616 to 4,400 s each on 4 vCPUs (AMD EPYC).", "r²SCAN relaxation of the glass in our DFT code, 6 runs (126 atoms): 61 to 354 s each on 16 vCPUs (AMD EPYC, Intel Xeon).", "levels of the glass in our DFT code, once with HSE06 and twice with dielectric-dependent PBE0, 6 runs (126 atoms): 252 to 393 s each on 16 vCPUs (AMD EPYC, Intel Xeon).", "melt and quench of the insulator on the channel with PET-MAD, 10 runs (306 atoms): 927 to 3,823 s each on 16 vCPUs (AMD EPYC, Intel Xeon).", "r²SCAN relaxation of the stack in our DFT code, 10 runs (402 atoms): 148 to 509 s each on 16 vCPUs (AMD EPYC, Intel Xeon)."]}